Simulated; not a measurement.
{"formula": "MgIr7", "space_group": "Fm-3m", "property": "orbital make-up of the electronic states", "method": {"name": "r²SCAN, with Löwdin's projections of the states", "program": "our DFT code", "known_error": "In our tests on 61 crystals, our DFT code and VASP agreed within 0.05 eV on a centre and 1 point on a share nine times in ten, but another choice of orbitals often changes a share by 10 to 60% of itself, and typically moves a centre by 0.1 eV, or by 0.3 for an early metal's d and 0.7 for a metal's p."}, "notes": ["Our DFT code projects the states on free atoms' orbitals, made orthogonal by Löwdin's method, and our own script averages over energy, so counts and shares are approximate.", "A shell's centre is the mean energy of the middle 80% of its filled states, over all its element's atoms, and its marks are the means around their 10% and 90% points. Its count includes its share of the bonds, so a formally empty shell has one too.", "Energies are from the Fermi level, and states are counted down to −12 eV. A shell may have gaps between its marks, so its centre is a mean and needn't be a level. Weight in a distant band can pull a mark far out, and the centre too.", "Densities of states are of both spins, and are converged to about 5%, except beside narrow peaks and in dips. Those at the Fermi level are averaged over about 0.1 eV, so beside a steep edge they take in its tail.", "The rest of the states lies in shells that aren't named, such as most elements' outer s, or in no orbital, as between the atoms. Most metals' empty p shells aren't projected on, so their neighbours' counts and shares take in part of that weight.", "These states are calculated without spin–orbit coupling, which would split Ir 5d."], "values": {"filled_shells": {"Ir 5d": {"electrons_per_atom": 7.9, "centre_eV": -3.52, "lower_mark_eV": -6.4, "upper_mark_eV": -0.8}}, "states_at_the_fermi_level_per_eV_per_atom": 0.73, "mean_states_per_eV_per_atom_in_ranges_from_the_fermi_level": {"−1.5 to 0 eV": 1.06, "−0.3 to 0 eV": 0.94, "0 to 0.3 eV": 0.64, "0 to 1.5 eV": 0.75}, "shares_at_the_fermi_level_percent": {"Ir 5d": 93, "the rest": 7}, "states_at_the_fermi_level_per_eV_per_atom_of_its_element": {"Ir 5d": 0.78}}, "structure": {"cell": {"a": 7.697}, "sites": [["Mg", "4a", 0, 0, 0], ["Ir", "4b", 0.5, 0.5, 0.5], ["Ir", "24d", 0, 0.25, 0.25]], "relaxed_in": "r²SCAN", "starting_structure": "a calculated one from the Alexandria database"}, "ground_state": {"method": "r²SCAN", "program": "our DFT code", "energy_above_hull_meV_per_atom": 0, "magnetic_order": "none"}, "notes_on_the_results": {"notes": ["Within 1.5 eV of the Fermi level the density of states, per eV and atom and averaged over about 0.1 eV, is highest (1.55) at −1.25 eV. It stays above half of that from −2.43 to −0.03 eV, which reaches beyond those 1.5 eV. Within 1.5 eV of the Fermi level it is lowest (0.62) at +0.15 eV."]}, "run_times": {"this_property": ["Our DFT code, r²SCAN single point with density of states (8 atoms, 8×8×8 k-mesh, 15×15×15 k-mesh for the density of states): 23 s on 4 vCPUs (AMD EPYC)."]}}